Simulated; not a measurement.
{"material": "amorphous GeSiO₄ on GaN", "family": "amorphous insulators on GaN and silicon carbide", "design": {"channel": "GaN", "host": "Ge", "guest": "Si", "share": 0.5, "nitrogen": 0}, "what": "one periodic stack of amorphous GeSiO₄ and GaN(0001), with two interfaces", "formula": "Ga120Ge20H18N120O89Si20", "method": "Quenched from the melt with the learned potential PET-MAD, and partly relaxed in r²SCAN with the channel's inner planes held. The barriers use this stack's line-up, HSE06 edges for the channel, and dielectric-dependent PBE0 edges for the vibrating glass. The channel is two mirrored halves, whose backs are capped with hydrogen and face each other across a gap.", "check_against_measurements": {"summary": "Barriers for holes were compared with 18 photoemission values from three groups, mostly of simple oxides on GaN. A change of insulator within one group's values was 0.63 eV off, against 1.03 eV for predicting no change, but among the metal oxides alone it was hardly better than predicting no change. Barriers for electrons failed the same check (1.6 eV off, no better than no change), and oxynitrides, the interface's own dipole and the other properties are unchecked.", "properties": {"barrier for holes": {"bar": "missed, with an error in a change of 0.63 eV, where 0.5 was allowed and predicting no change gives 1.03", "least_change_taken_as_resolved": "0.65 eV"}}, "failed": {"barrier for electrons": "an error in a change of 1.63 eV, against a bar of 0.50 and 1.60 for predicting no change"}}, "known_limit": "Against 12 measured cases on GaN and SiC, ten of this method's conduction edges were within about 0.8 eV, as often high as low. MgO's was about 3 eV too low, and that of an oxide of Al and Ti 1.5 eV too high. So a change in the barrier for electrons between insulators was no better than predicting none.", "caveats": ["By our own rule, a cell is partly crystallised if its cations' strongest Bragg peak is over half a perfect crystal's. Glassy ones have 0.15 to 0.4 of it, and some lie between.", "The hybrid's gaps of these glasses can miss those of real films by about 2 eV either way. Silica's is 9.9 eV against a measured 8.9 (Afanas'ev and Stesmans, 2000), and MgO's barriers on GaN are 2.3 eV for holes and 0.1 for electrons, against a measured 1.2 and 2.8 (Supardan and colleagues, 2019)."], "against_photoemission": "This very pair wasn't compared. In the check's SiO₂ on GaN, the barrier for holes is within 0.1 eV of the median of 2 series of measurements (whose values span 1.2 eV). This design may miss by another amount.", "quench_ps": 13.8, "partly_crystallised": false, "strongest_bragg_peak_of_the_cations": 0.213, "barriers_ev": {"electrons": 1.725, "holes": 3.337}, "r2scan_gap_at_one_k_point_ev": 0.012, "largest_force_left_ev_angstrom": 0.072, "structure_from_learned_potential": {"lattice_angstrom": [[9.567, 5.524, 0.0], [-9.567, 5.524, 0.0], [0.0, 0.0, 50.017]], "sites_fractional": [["Ga", 0.9905, 0.4851, 0.5604], ["Ga", 0.1659, 0.8303, 0.5615], ["Ga", 0.9935, 0.9997, 0.5542], ["Ga", 0.1657, 0.3335, 0.5625], ["Ga", 0.3375, 0.6584, 0.5644], ["Ga", 0.327, 0.1657, 0.5609], ["Ga", 0.5102, 0.4882, 0.5613], ["Ga", 0.6639, 0.8316, 0.5623], ["Ga", 0.5025, 0.0043, 0.563], ["Ga", 0.6772, 0.3438, 0.5636], ["Ga", 0.8358, 0.6708, 0.5606], ["Ga", 0.8375, 0.1684, 0.5612], ["N", 0.1665, 0.6584, 0.5506], ["N", 0.3318, 0.9993, 0.5494], ["N", 0.1604, 0.1665, 0.5468], ["N", 0.3419, 0.4946, 0.5495], ["N", 0.4975, 0.8343, 0.5494], ["N", 0.4986, 0.3215, 0.5471], ["N", 0.6647, 0.6647, 0.5491], ["N", 0.8259, 0.9946, 0.546], ["N", 0.6697, 0.1702, 0.5493], ["N", 0.8349, 0.5072, 0.5467], ["N", 0.0031, 0.8367, 0.5468], ["N", 0.0008, 0.3289, 0.5462], ["Ga", 0.167, 0.6646, 0.5105], ["Ga", 0.3338, 0.0003, 0.51], ["Ga", 0.1672, 0.1686, 0.5083], ["Ga", 0.3348, 0.4994, 0.5103], ["Ga", 0.4996, 0.8338, 0.5103], ["Ga", 0.5005, 0.3321, 0.509], ["Ga", 0.6661, 0.6666, 0.5098], ["Ga", 0.8308, 0.9995, 0.508], ["Ga", 0.6671, 0.1678, 0.5102], ["Ga", 0.8328, 0.5001, 0.5088], ["Ga", 0.0003, 0.8323, 0.5082], ["Ga", 0.0, 0.3324, 0.5087], ["N", 0.0, 0.5, 0.4962], ["N", 0.1667, 0.8333, 0.4962], ["N", 0.0, 0.0, 0.4962], ["N", 0.1667, 0.3333, 0.4962], ["N", 0.3333, 0.6667, 0.4962], ["N", 0.3333, 0.1667, 0.4962], ["N", 0.5, 0.5, 0.4962], ["N", 0.6667, 0.8333, 0.4962], ["N", 0.5, 0.0, 0.4962], ["N", 0.6667, 0.3333, 0.4962], ["N", 0.8333, 0.6667, 0.4962], ["N", 0.8333, 0.1667, 0.4962], ["Ga", 0.0, 0.5, 0.4571], ["Ga", 0.1667, 0.8333, 0.4571], ["Ga", 0.0, 0.0, 0.4571], ["Ga", 0.1667, 0.3333, 0.4571], ["Ga", 0.3333, 0.6667, 0.4571], ["Ga", 0.3333, 0.1667, 0.4571], ["Ga", 0.5, 0.5, 0.4571], ["Ga", 0.6667, 0.8333, 0.4571], ["Ga", 0.5, 0.0, 0.4571], ["Ga", 0.6667, 0.3333, 0.4571], ["Ga", 0.8333, 0.6667, 0.4571], ["Ga", 0.8333, 0.1667, 0.4571], ["N", 0.1667, 0.6667, 0.4443], ["N", 0.3333, 1.0, 0.4443], ["N", 0.1667, 0.1667, 0.4443], ["N", 0.3333, 0.5, 0.4443], ["N", 0.5, 0.8333, 0.4443], ["N", 0.5, 0.3333, 0.4443], ["N", 0.6667, 0.6667, 0.4443], ["N", 0.8333, 1.0, 0.4443], ["N", 0.6667, 0.1667, 0.4443], ["N", 0.8333, 0.5, 0.4443], ["N", 0.0, 0.8333, 0.4443], ["N", 1.0, 0.3333, 0.4443], ["Ga", 0.1667, 0.6667, 0.4052], ["Ga", 0.3333, 1.0, 0.4052], ["Ga", 0.1667, 0.1667, 0.4052], ["Ga", 0.3333, 0.5, 0.4052], ["Ga", 0.5, 0.8333, 0.4052], ["Ga", 0.5, 0.3333, 0.4052], ["Ga", 0.6667, 0.6667, 0.4052], ["Ga", 0.8333, 1.0, 0.4052], ["Ga", 0.6667, 0.1667, 0.4052], ["Ga", 0.8333, 0.5, 0.4052], ["Ga", 0.0, 0.8333, 0.4052], ["Ga", 1.0, 0.3333, 0.4052], ["N", 0.0, 0.5, 0.3924], ["N", 0.1667, 0.8333, 0.3924], ["N", 0.0, 0.0, 0.3924], ["N", 0.1667, 0.3333, 0.3924], ["N", 0.3333, 0.6667, 0.3924], ["N", 0.3333, 0.1667, 0.3924], ["N", 0.5, 0.5, 0.3924], ["N", 0.6667, 0.8333, 0.3924], ["N", 0.5, 0.0, 0.3924], ["N", 0.6667, 0.3333, 0.3924], ["N", 0.8333, 0.6667, 0.3924], ["N", 0.8333, 0.1667, 0.3924], ["Ga", 0.0, 0.5, 0.3533], ["Ga", 0.1667, 0.8333, 0.3533], ["Ga", 0.0, 0.0, 0.3533], ["Ga", 0.1667, 0.3333, 0.3533], ["Ga", 0.3333, 0.6667, 0.3533], ["Ga", 0.3333, 0.1667, 0.3533], ["Ga", 0.5, 0.5, 0.3533], ["Ga", 0.6667, 0.8333, 0.3533], ["Ga", 0.5, 0.0, 0.3533], ["Ga", 0.6667, 0.3333, 0.3533], ["Ga", 0.8333, 0.6667, 0.3533], ["Ga", 0.8333, 0.1667, 0.3533], ["N", 0.1667, 0.6667, 0.3405], ["N", 0.3333, 1.0, 0.3405], ["N", 0.1667, 0.1667, 0.3405], ["N", 0.3333, 0.5, 0.3405], ["N", 0.5, 0.8333, 0.3405], ["N", 0.5, 0.3333, 0.3405], ["N", 0.6667, 0.6667, 0.3405], ["N", 0.8333, 1.0, 0.3405], ["N", 0.6667, 0.1667, 0.3405], ["N", 0.8333, 0.5, 0.3405], ["N", 0.0, 0.8333, 0.3405], ["N", 1.0, 0.3333, 0.3405], ["H", 0.3333, 1.0, 0.3201], ["H", 0.1667, 0.1667, 0.3201], ["H", 0.3333, 0.5, 0.3201], ["H", 0.5, 0.8333, 0.3201], ["H", 0.6667, 0.6667, 0.3201], ["H", 0.6667, 0.1667, 0.3201], ["H", 0.8333, 0.5, 0.3201], ["H", 0.0, 0.8333, 0.3201], ["H", 1.0, 0.3333, 0.3201], ["Ga", 0.9993, 0.4986, 0.0005], ["Ga", 0.1636, 0.8259, 0.9986], ["Ga", 0.9926, 0.996, 0.9956], ["Ga", 0.169, 0.335, 0.9987], ["Ga", 0.3308, 0.6625, 0.0015], ["Ga", 0.3313, 0.1675, 0.0048], ["Ga", 0.5005, 0.4972, 0.9992], ["Ga", 0.6737, 0.8335, 0.9996], ["Ga", 0.5026, 0.0022, 0.9968], ["Ga", 0.6678, 0.3337, 0.9965], ["Ga", 0.823, 0.6571, 0.9996], ["Ga", 0.8323, 0.1652, 0.001], ["N", 0.1652, 0.667, 0.0139], ["N", 0.3296, 0.9962, 0.011], ["N", 0.1636, 0.1642, 0.013], ["N", 0.3336, 0.4963, 0.0141], ["N", 0.5025, 0.8348, 0.0112], ["N", 0.5013, 0.3314, 0.0127], ["N", 0.6614, 0.6634, 0.0139], ["N", 0.8379, 0.0022, 0.0139], ["N", 0.6624, 0.165, 0.0126], ["N", 0.8297, 0.4936, 0.0136], ["N", 0.9961, 0.8285, 0.0097], ["N", 0.0013, 0.3334, 0.0125], ["Ga", 0.1661, 0.6664, 0.0521], ["Ga", 0.3332, 0.9982, 0.0514], ["Ga", 0.1646, 0.1665, 0.0516], ["Ga", 0.3333, 0.4987, 0.0519], ["Ga", 0.5014, 0.8341, 0.0508], ["Ga", 0.5023, 0.335, 0.0517], ["Ga", 0.6655, 0.6662, 0.0519], ["Ga", 0.8346, 0.0004, 0.0518], ["Ga", 0.6657, 0.1669, 0.051], ["Ga", 0.8321, 0.4983, 0.0516], ["Ga", 0.9991, 0.8331, 0.0502], ["Ga", 0.0005, 0.3334, 0.0514], ["N", 0.0, 0.5, 0.0647], ["N", 0.1667, 0.8333, 0.0647], ["N", 0.0, 0.0, 0.0647], ["N", 0.1667, 0.3333, 0.0647], ["N", 0.3333, 0.6667, 0.0647], ["N", 0.3333, 0.1667, 0.0647], ["N", 0.5, 0.5, 0.0647], ["N", 0.6667, 0.8333, 0.0647], ["N", 0.5, 0.0, 0.0647], ["N", 0.6667, 0.3333, 0.0647], ["N", 0.8333, 0.6667, 0.0647], ["N", 0.8333, 0.1667, 0.0647], ["Ga", 0.0, 0.5, 0.1039], ["Ga", 0.1667, 0.8333, 0.1039], ["Ga", 0.0, 0.0, 0.1039], ["Ga", 0.1667, 0.3333, 0.1039], ["Ga", 0.3333, 0.6667, 0.1039], ["Ga", 0.3333, 0.1667, 0.1039], ["Ga", 0.5, 0.5, 0.1039], ["Ga", 0.6667, 0.8333, 0.1039], ["Ga", 0.5, 0.0, 0.1039], ["Ga", 0.6667, 0.3333, 0.1039], ["Ga", 0.8333, 0.6667, 0.1039], ["Ga", 0.8333, 0.1667, 0.1039], ["N", 0.1667, 0.6667, 0.1167], ["N", 0.3333, 1.0, 0.1167], ["N", 0.1667, 0.1667, 0.1167], ["N", 0.3333, 0.5, 0.1167], ["N", 0.5, 0.8333, 0.1167], ["N", 0.5, 0.3333, 0.1167], ["N", 0.6667, 0.6667, 0.1167], ["N", 0.8333, 1.0, 0.1167], ["N", 0.6667, 0.1667, 0.1167], ["N", 0.8333, 0.5, 0.1167], ["N", 0.0, 0.8333, 0.1167], ["N", 1.0, 0.3333, 0.1167], ["Ga", 0.1667, 0.6667, 0.1558], ["Ga", 0.3333, 1.0, 0.1558], ["Ga", 0.1667, 0.1667, 0.1558], ["Ga", 0.3333, 0.5, 0.1558], ["Ga", 0.5, 0.8333, 0.1558], ["Ga", 0.5, 0.3333, 0.1558], ["Ga", 0.6667, 0.6667, 0.1558], ["Ga", 0.8333, 1.0, 0.1558], ["Ga", 0.6667, 0.1667, 0.1558], ["Ga", 0.8333, 0.5, 0.1558], ["Ga", 0.0, 0.8333, 0.1558], ["Ga", 1.0, 0.3333, 0.1558], ["N", 0.0, 0.5, 0.1686], ["N", 0.1667, 0.8333, 0.1686], ["N", 0.0, 0.0, 0.1686], ["N", 0.1667, 0.3333, 0.1686], ["N", 0.3333, 0.6667, 0.1686], ["N", 0.3333, 0.1667, 0.1686], ["N", 0.5, 0.5, 0.1686], ["N", 0.6667, 0.8333, 0.1686], ["N", 0.5, 0.0, 0.1686], ["N", 0.6667, 0.3333, 0.1686], ["N", 0.8333, 0.6667, 0.1686], ["N", 0.8333, 0.1667, 0.1686], ["Ga", 0.0, 0.5, 0.2077], ["Ga", 0.1667, 0.8333, 0.2077], ["Ga", 0.0, 0.0, 0.2077], ["Ga", 0.1667, 0.3333, 0.2077], ["Ga", 0.3333, 0.6667, 0.2077], ["Ga", 0.3333, 0.1667, 0.2077], ["Ga", 0.5, 0.5, 0.2077], ["Ga", 0.6667, 0.8333, 0.2077], ["Ga", 0.5, 0.0, 0.2077], ["Ga", 0.6667, 0.3333, 0.2077], ["Ga", 0.8333, 0.6667, 0.2077], ["Ga", 0.8333, 0.1667, 0.2077], ["N", 0.1667, 0.6667, 0.2205], ["N", 0.3333, 1.0, 0.2205], ["N", 0.1667, 0.1667, 0.2205], ["N", 0.3333, 0.5, 0.2205], ["N", 0.5, 0.8333, 0.2205], ["N", 0.5, 0.3333, 0.2205], ["N", 0.6667, 0.6667, 0.2205], ["N", 0.8333, 1.0, 0.2205], ["N", 0.6667, 0.1667, 0.2205], ["N", 0.8333, 0.5, 0.2205], ["N", 0.0, 0.8333, 0.2205], ["N", 1.0, 0.3333, 0.2205], ["H", 0.3333, 1.0, 0.2409], ["H", 0.1667, 0.1667, 0.2409], ["H", 0.3333, 0.5, 0.2409], ["H", 0.5, 0.8333, 0.2409], ["H", 0.6667, 0.6667, 0.2409], ["H", 0.6667, 0.1667, 0.2409], ["H", 0.8333, 0.5, 0.2409], ["H", 0.0, 0.8333, 0.2409], ["H", 1.0, 0.3333, 0.2409], ["O", 0.5288, 0.7281, 0.9544], ["O", 0.7139, 0.7316, 0.6803], ["Ge", 0.8269, 0.8021, 0.7539], ["O", 0.8305, 0.9202, 0.7777], ["Ge", 0.3319, 0.8928, 0.9389], ["Ge", 0.8083, 0.1194, 0.9329], ["O", 0.235, 0.1968, 0.9243], ["O", 0.9371, 0.733, 0.7561], ["O", 0.7277, 0.369, 0.6309], ["O", 0.9296, 0.995, 0.6298], ["Si", 0.8824, 0.4161, 0.6193], ["Si", 0.6157, 0.2521, 0.8317], ["O", 0.5194, 0.0577, 0.5982], ["Ge", 0.5033, 0.4605, 0.8336], ["Si", 0.6856, 0.3539, 0.7293], ["O", 0.7339, 0.2062, 0.9164], ["Si", 0.0503, 0.6349, 0.9442], ["O", 0.0651, 0.0406, 0.9622], ["O", 0.4621, 0.981, 0.702], ["Ge", 0.7729, 0.6001, 0.9356], ["O", 0.6594, 0.5572, 0.6413], ["O", 0.41, 0.8367, 0.6369], ["Si", 0.6124, 0.4167, 0.6242], ["O", 0.0065, 0.8783, 0.8568], ["O", 0.4449, 0.4534, 0.9643], ["Si", 0.4427, 0.3619, 0.706], ["O", 0.4081, 0.2124, 0.6928], ["O", 0.0015, 0.8039, 0.6409], ["O", 0.7328, 0.564, 0.9694], ["Ge", 0.5188, 0.1436, 0.6868], ["Ge", 0.2812, 0.2258, 0.6269], ["O", 0.5915, 0.3752, 0.8438], ["O", 0.4145, 0.9851, 0.7588], ["Si", 0.6853, 0.8101, 0.9416], ["O", 0.8461, 0.8791, 0.723], ["O", 0.1099, 0.5871, 0.9193], ["O", 0.4845, 0.4825, 0.6837], ["Ge", 0.3814, 0.5547, 0.951], ["O", 0.2579, 0.6072, 0.8755], ["O", 0.3842, 0.7401, 0.7304], ["O", 0.7083, 0.9422, 0.924], ["Ge", 0.6359, 0.2797, 0.9291], ["O", 0.1473, 0.8282, 0.5973], ["Si", 0.0264, 0.9569, 0.6478], ["O", 0.9884, 0.5822, 0.6204], ["O", 0.5095, 0.1799, 0.8067], ["O", 0.5241, 0.1148, 0.6534], ["O", 0.7143, 0.0833, 0.7964], ["O", 0.6765, 0.2622, 0.7031], ["O", 0.8677, 0.7024, 0.5958], ["O", 0.8428, 0.48, 0.7336], ["O", 0.7792, 0.855, 0.969], ["O", 0.2793, 0.2219, 0.5922], ["O", 0.4131, 0.6739, 0.5976], ["Si", 0.2618, 0.6281, 0.9078], ["Si", 0.3787, 0.7462, 0.8003], ["Ge", 0.2527, 0.3736, 0.753], ["O", 0.7085, 0.8642, 0.5973], ["O", 0.6469, 0.964, 0.743], ["O", 0.6017, 0.2682, 0.9632], ["Si", 0.8629, 0.8121, 0.6952], ["O", 0.61, 0.436, 0.5914], ["Ge", 0.4478, 0.948, 0.8459], ["O", 0.656, 0.6614, 0.7563], ["O", 0.979, 0.9441, 0.6788], ["O", 0.4798, 0.2106, 0.9109], ["O", 0.2724, 0.1244, 0.8761], ["O", 0.6442, 0.259, 0.7565], ["Ge", 0.4773, 0.9227, 0.733], ["O", 0.5347, 0.7694, 0.7859], ["O", 0.1584, 0.3134, 0.9626], ["Si", 0.587, 0.6079, 0.6634], ["O", 0.1563, 0.2446, 0.7769], ["O", 0.1567, 0.4544, 0.7432], ["O", 0.5773, 0.4112, 0.7257], ["O", 0.3257, 0.5318, 0.9179], ["Ge", 0.541, 0.0065, 0.63], ["O", 0.4299, 0.8997, 0.8112], ["Si", 0.1354, 0.4095, 0.625], ["O", 0.9551, 0.6964, 0.9332], ["Si", 0.9502, 0.6459, 0.7306], ["O", 0.5742, 0.1219, 0.8519], ["O", 0.148, 0.4194, 0.5926], ["O", 0.9809, 0.1667, 0.9248], ["Si", 0.8078, 0.0054, 0.6137], ["O", 0.4988, 0.6638, 0.6477], ["O", 0.7912, 0.1407, 0.9664], ["Ge", 0.1773, 0.9887, 0.8525], ["O", 0.3941, 0.5102, 0.7699], ["O", 0.4577, 0.3068, 0.6352], ["O", 0.71, 0.0325, 0.6345], ["O", 0.9726, 0.5121, 0.9652], ["O", 0.2323, 0.565, 0.6372], ["O", 0.1963, 0.056, 0.8178], ["Si", 0.1074, 0.177, 0.9436], ["O", 0.9716, 0.353, 0.6333], ["Ge", 0.4042, 0.6578, 0.8559], ["Si", 0.0022, 0.7312, 0.6131], ["O", 0.4665, 0.9802, 0.9607], ["O", 0.3435, 0.6279, 0.8223], ["O", 0.3402, 0.3471, 0.8202], ["O", 0.2676, 0.5936, 0.9683], ["O", 0.2531, 0.6891, 0.7792], ["O", 0.7092, 0.7039, 0.9228], ["O", 0.1912, 0.0673, 0.6435], ["O", 0.8928, 0.1354, 0.5934], ["O", 0.5966, 0.5777, 0.8069], ["Ge", 0.262, 0.2038, 0.7986], ["O", 0.1793, 0.7809, 0.9602], ["O", 0.3597, 0.2042, 0.7698], ["O", 0.509, 0.8402, 0.8591], ["O", 0.4906, 0.5618, 0.859], ["O", 0.8521, 0.3742, 0.5875], ["O", 0.1929, 0.3117, 0.6372], ["Si", 0.3121, 0.1283, 0.9077], ["O", 0.1071, 0.6729, 0.7303], ["O", 0.3072, 0.3371, 0.723], ["O", 0.7764, 0.3219, 0.8217], ["O", 0.9148, 0.7014, 0.7033], ["O", 0.2793, 0.9027, 0.8538], ["O", 0.722, 0.4511, 0.9168], ["Ge", 0.8607, 0.2682, 0.7982], ["Si", 0.3894, 0.685, 0.6292], ["Ge", 0.6888, 0.9489, 0.7759], ["O", 0.26, 0.9719, 0.9198], ["Ge", 0.4844, 0.1526, 0.7727], ["O", 0.3635, 0.791, 0.9164], ["Si", 0.546, 0.6187, 0.7802], ["Ge", 0.2231, 0.6339, 0.7459]]}, "structure_after_r2scan": {"lattice_angstrom": [[9.567, 5.524, 0.0], [-9.567, 5.524, 0.0], [0.0, 0.0, 50.017]], "sites_fractional": [["Ga", 0.9931, 0.4882, 0.5606], ["Ga", 0.1677, 0.8328, 0.5618], ["Ga", 0.9962, 0.002, 0.5545], ["Ga", 0.1682, 0.3373, 0.5626], ["Ga", 0.34, 0.6618, 0.5643], ["Ga", 0.3297, 0.1694, 0.561], ["Ga", 0.5115, 0.4913, 0.5614], ["Ga", 0.666, 0.8347, 0.5626], ["Ga", 0.5046, 0.0075, 0.5632], ["Ga", 0.6796, 0.3472, 0.5638], ["Ga", 0.8383, 0.6731, 0.5609], ["Ga", 0.8393, 0.1709, 0.5611], ["N", 0.1679, 0.6608, 0.5508], ["N", 0.3336, 0.0019, 0.5497], ["N", 0.1626, 0.1693, 0.5472], ["N", 0.3434, 0.4976, 0.5495], ["N", 0.4998, 0.8372, 0.5495], ["N", 0.5008, 0.325, 0.5471], ["N", 0.667, 0.6672, 0.5493], ["N", 0.8281, 0.9969, 0.5462], ["N", 0.6715, 0.1733, 0.5494], ["N", 0.8363, 0.5089, 0.5468], ["N", 0.0046, 0.8385, 0.547], ["N", 0.0024, 0.3313, 0.5463], ["Ga", 0.167, 0.665, 0.5105], ["Ga", 0.3339, 0.0005, 0.5101], ["Ga", 0.1673, 0.1688, 0.5084], ["Ga", 0.3349, 0.4998, 0.5102], ["Ga", 0.4998, 0.8342, 0.5103], ["Ga", 0.5006, 0.3323, 0.509], ["Ga", 0.6664, 0.6669, 0.5098], ["Ga", 0.831, 0.9996, 0.5081], ["Ga", 0.6671, 0.1681, 0.5102], ["Ga", 0.8329, 0.5003, 0.5089], ["Ga", 0.0005, 0.8326, 0.5084], ["Ga", 0.0002, 0.3326, 0.5086], ["N", 0.0, 0.5, 0.4962], ["N", 0.1667, 0.8333, 0.4962], ["N", 0.0, 0.0, 0.4962], ["N", 0.1667, 0.3333, 0.4962], ["N", 0.3333, 0.6667, 0.4962], ["N", 0.3333, 0.1667, 0.4962], ["N", 0.5, 0.5, 0.4962], ["N", 0.6667, 0.8333, 0.4962], ["N", 0.5, 0.0, 0.4962], ["N", 0.6667, 0.3333, 0.4962], ["N", 0.8333, 0.6667, 0.4962], ["N", 0.8333, 0.1667, 0.4962], ["Ga", 0.0, 0.5, 0.4571], ["Ga", 0.1667, 0.8333, 0.4571], ["Ga", 0.0, 0.0, 0.4571], ["Ga", 0.1667, 0.3333, 0.4571], ["Ga", 0.3333, 0.6667, 0.4571], ["Ga", 0.3333, 0.1667, 0.4571], ["Ga", 0.5, 0.5, 0.4571], ["Ga", 0.6667, 0.8333, 0.4571], ["Ga", 0.5, 0.0, 0.4571], ["Ga", 0.6667, 0.3333, 0.4571], ["Ga", 0.8333, 0.6667, 0.4571], ["Ga", 0.8333, 0.1667, 0.4571], ["N", 0.1667, 0.6667, 0.4443], ["N", 0.3333, 1.0, 0.4443], ["N", 0.1667, 0.1667, 0.4443], ["N", 0.3333, 0.5, 0.4443], ["N", 0.5, 0.8333, 0.4443], ["N", 0.5, 0.3333, 0.4443], ["N", 0.6667, 0.6667, 0.4443], ["N", 0.8333, 1.0, 0.4443], ["N", 0.6667, 0.1667, 0.4443], ["N", 0.8333, 0.5, 0.4443], ["N", 0.0, 0.8333, 0.4443], ["N", 1.0, 0.3333, 0.4443], ["Ga", 0.1667, 0.6667, 0.4052], ["Ga", 0.3333, 1.0, 0.4052], ["Ga", 0.1667, 0.1667, 0.4052], ["Ga", 0.3333, 0.5, 0.4052], ["Ga", 0.5, 0.8333, 0.4052], ["Ga", 0.5, 0.3333, 0.4052], ["Ga", 0.6667, 0.6667, 0.4052], ["Ga", 0.8333, 1.0, 0.4052], ["Ga", 0.6667, 0.1667, 0.4052], ["Ga", 0.8333, 0.5, 0.4052], ["Ga", 0.0, 0.8333, 0.4052], ["Ga", 1.0, 0.3333, 0.4052], ["N", 0.0, 0.5, 0.3924], ["N", 0.1667, 0.8333, 0.3924], ["N", 0.0, 0.0, 0.3924], ["N", 0.1667, 0.3333, 0.3924], ["N", 0.3333, 0.6667, 0.3924], ["N", 0.3333, 0.1667, 0.3924], ["N", 0.5, 0.5, 0.3924], ["N", 0.6667, 0.8333, 0.3924], ["N", 0.5, 0.0, 0.3924], ["N", 0.6667, 0.3333, 0.3924], ["N", 0.8333, 0.6667, 0.3924], ["N", 0.8333, 0.1667, 0.3924], ["Ga", 0.0, 0.5, 0.3533], ["Ga", 0.1667, 0.8333, 0.3533], ["Ga", 0.0, 0.0, 0.3533], ["Ga", 0.1667, 0.3333, 0.3533], ["Ga", 0.3333, 0.6667, 0.3533], ["Ga", 0.3333, 0.1667, 0.3533], ["Ga", 0.5, 0.5, 0.3533], ["Ga", 0.6667, 0.8333, 0.3533], ["Ga", 0.5, 0.0, 0.3533], ["Ga", 0.6667, 0.3333, 0.3533], ["Ga", 0.8333, 0.6667, 0.3533], ["Ga", 0.8333, 0.1667, 0.3533], ["N", 0.1667, 0.6667, 0.3405], ["N", 0.3333, 1.0, 0.3405], ["N", 0.1667, 0.1667, 0.3405], ["N", 0.3333, 0.5, 0.3405], ["N", 0.5, 0.8333, 0.3405], ["N", 0.5, 0.3333, 0.3405], ["N", 0.6667, 0.6667, 0.3405], ["N", 0.8333, 1.0, 0.3405], ["N", 0.6667, 0.1667, 0.3405], ["N", 0.8333, 0.5, 0.3405], ["N", 0.0, 0.8333, 0.3405], ["N", 1.0, 0.3333, 0.3405], ["H", 0.3333, 1.0, 0.3201], ["H", 0.1667, 0.1667, 0.3201], ["H", 0.3333, 0.5, 0.3201], ["H", 0.5, 0.8333, 0.3201], ["H", 0.6667, 0.6667, 0.3201], ["H", 0.6667, 0.1667, 0.3201], ["H", 0.8333, 0.5, 0.3201], ["H", 0.0, 0.8333, 0.3201], ["H", 1.0, 0.3333, 0.3201], ["Ga", 0.9996, 0.5015, 0.0004], ["Ga", 0.1654, 0.8285, 0.999], ["Ga", 0.9949, 0.9995, 0.996], ["Ga", 0.1681, 0.3355, 0.9991], ["Ga", 0.331, 0.6637, 0.0018], ["Ga", 0.3317, 0.1687, 0.005], ["Ga", 0.5006, 0.499, 0.9996], ["Ga", 0.6755, 0.8362, 0.9998], ["Ga", 0.5017, 0.0017, 0.9975], ["Ga", 0.6678, 0.3329, 0.9976], ["Ga", 0.8249, 0.6596, 0.9997], ["Ga", 0.8332, 0.1672, 0.0013], ["N", 0.1657, 0.6684, 0.0139], ["N", 0.3307, 0.998, 0.0113], ["N", 0.1641, 0.1658, 0.0131], ["N", 0.3331, 0.4969, 0.0141], ["N", 0.5032, 0.835, 0.0113], ["N", 0.5017, 0.3332, 0.0127], ["N", 0.6624, 0.6652, 0.0138], ["N", 0.8388, 0.0045, 0.0139], ["N", 0.6624, 0.1648, 0.0128], ["N", 0.8294, 0.4951, 0.0135], ["N", 0.9974, 0.8309, 0.0098], ["N", 0.0018, 0.3363, 0.0126], ["Ga", 0.166, 0.6665, 0.0523], ["Ga", 0.3332, 0.9984, 0.0517], ["Ga", 0.1646, 0.1666, 0.0519], ["Ga", 0.3331, 0.4988, 0.0521], ["Ga", 0.5014, 0.8341, 0.051], ["Ga", 0.5021, 0.335, 0.0519], ["Ga", 0.6657, 0.6665, 0.052], ["Ga", 0.8347, 0.0008, 0.052], ["Ga", 0.6658, 0.1667, 0.0514], ["Ga", 0.8322, 0.4987, 0.0517], ["Ga", 0.9993, 0.8335, 0.0504], ["Ga", 0.0007, 0.334, 0.0515], ["N", 0.0, 0.5, 0.0647], ["N", 0.1667, 0.8333, 0.0647], ["N", 0.0, 0.0, 0.0647], ["N", 0.1667, 0.3333, 0.0647], ["N", 0.3333, 0.6667, 0.0647], ["N", 0.3333, 0.1667, 0.0647], ["N", 0.5, 0.5, 0.0647], ["N", 0.6667, 0.8333, 0.0647], ["N", 0.5, 0.0, 0.0647], ["N", 0.6667, 0.3333, 0.0647], ["N", 0.8333, 0.6667, 0.0647], ["N", 0.8333, 0.1667, 0.0647], ["Ga", 0.0, 0.5, 0.1039], ["Ga", 0.1667, 0.8333, 0.1039], ["Ga", 0.0, 0.0, 0.1039], ["Ga", 0.1667, 0.3333, 0.1039], ["Ga", 0.3333, 0.6667, 0.1039], ["Ga", 0.3333, 0.1667, 0.1039], ["Ga", 0.5, 0.5, 0.1039], ["Ga", 0.6667, 0.8333, 0.1039], ["Ga", 0.5, 0.0, 0.1039], ["Ga", 0.6667, 0.3333, 0.1039], ["Ga", 0.8333, 0.6667, 0.1039], ["Ga", 0.8333, 0.1667, 0.1039], ["N", 0.1667, 0.6667, 0.1167], ["N", 0.3333, 1.0, 0.1167], ["N", 0.1667, 0.1667, 0.1167], ["N", 0.3333, 0.5, 0.1167], ["N", 0.5, 0.8333, 0.1167], ["N", 0.5, 0.3333, 0.1167], ["N", 0.6667, 0.6667, 0.1167], ["N", 0.8333, 1.0, 0.1167], ["N", 0.6667, 0.1667, 0.1167], ["N", 0.8333, 0.5, 0.1167], ["N", 0.0, 0.8333, 0.1167], ["N", 1.0, 0.3333, 0.1167], ["Ga", 0.1667, 0.6667, 0.1558], ["Ga", 0.3333, 1.0, 0.1558], ["Ga", 0.1667, 0.1667, 0.1558], ["Ga", 0.3333, 0.5, 0.1558], ["Ga", 0.5, 0.8333, 0.1558], ["Ga", 0.5, 0.3333, 0.1558], ["Ga", 0.6667, 0.6667, 0.1558], ["Ga", 0.8333, 1.0, 0.1558], ["Ga", 0.6667, 0.1667, 0.1558], ["Ga", 0.8333, 0.5, 0.1558], ["Ga", 0.0, 0.8333, 0.1558], ["Ga", 1.0, 0.3333, 0.1558], ["N", 0.0, 0.5, 0.1686], ["N", 0.1667, 0.8333, 0.1686], ["N", 0.0, 0.0, 0.1686], ["N", 0.1667, 0.3333, 0.1686], ["N", 0.3333, 0.6667, 0.1686], ["N", 0.3333, 0.1667, 0.1686], ["N", 0.5, 0.5, 0.1686], ["N", 0.6667, 0.8333, 0.1686], ["N", 0.5, 0.0, 0.1686], ["N", 0.6667, 0.3333, 0.1686], ["N", 0.8333, 0.6667, 0.1686], ["N", 0.8333, 0.1667, 0.1686], ["Ga", 0.0, 0.5, 0.2077], ["Ga", 0.1667, 0.8333, 0.2077], ["Ga", 0.0, 0.0, 0.2077], ["Ga", 0.1667, 0.3333, 0.2077], ["Ga", 0.3333, 0.6667, 0.2077], ["Ga", 0.3333, 0.1667, 0.2077], ["Ga", 0.5, 0.5, 0.2077], ["Ga", 0.6667, 0.8333, 0.2077], ["Ga", 0.5, 0.0, 0.2077], ["Ga", 0.6667, 0.3333, 0.2077], ["Ga", 0.8333, 0.6667, 0.2077], ["Ga", 0.8333, 0.1667, 0.2077], ["N", 0.1667, 0.6667, 0.2205], ["N", 0.3333, 1.0, 0.2205], ["N", 0.1667, 0.1667, 0.2205], ["N", 0.3333, 0.5, 0.2205], ["N", 0.5, 0.8333, 0.2205], ["N", 0.5, 0.3333, 0.2205], ["N", 0.6667, 0.6667, 0.2205], ["N", 0.8333, 1.0, 0.2205], ["N", 0.6667, 0.1667, 0.2205], ["N", 0.8333, 0.5, 0.2205], ["N", 0.0, 0.8333, 0.2205], ["N", 1.0, 0.3333, 0.2205], ["H", 0.3333, 1.0, 0.2409], ["H", 0.1667, 0.1667, 0.2409], ["H", 0.3333, 0.5, 0.2409], ["H", 0.5, 0.8333, 0.2409], ["H", 0.6667, 0.6667, 0.2409], ["H", 0.6667, 0.1667, 0.2409], ["H", 0.8333, 0.5, 0.2409], ["H", 0.0, 0.8333, 0.2409], ["H", 1.0, 0.3333, 0.2409], ["O", 0.5324, 0.7347, 0.9527], ["O", 0.7233, 0.7433, 0.6796], ["Ge", 0.8363, 0.817, 0.7538], ["O", 0.8456, 0.9321, 0.779], ["Ge", 0.3412, 0.9021, 0.939], ["Ge", 0.8158, 0.1339, 0.9329], ["O", 0.2386, 0.2033, 0.9244], ["O", 0.9494, 0.7515, 0.756], ["O", 0.7331, 0.3735, 0.6317], ["O", 0.9358, 0.0036, 0.6296], ["Si", 0.8885, 0.4229, 0.6201], ["Si", 0.6263, 0.2622, 0.8344], ["O", 0.5249, 0.0621, 0.5985], ["Ge", 0.5144, 0.4753, 0.8347], ["Si", 0.7057, 0.3761, 0.7276], ["O", 0.7433, 0.2228, 0.9164], ["Si", 0.0575, 0.6477, 0.9442], ["O", 0.0653, 0.0463, 0.9622], ["O", 0.4971, 0.0083, 0.704], ["Ge", 0.7854, 0.6203, 0.9346], ["O", 0.6685, 0.5648, 0.6413], ["O", 0.4149, 0.8425, 0.6371], ["Si", 0.6194, 0.4227, 0.6246], ["O", 0.0144, 0.9328, 0.8563], ["O", 0.4494, 0.4609, 0.9643], ["Si", 0.4594, 0.3786, 0.706], ["O", 0.4249, 0.2267, 0.6942], ["O", 0.0051, 0.8125, 0.6413], ["O", 0.7413, 0.5839, 0.9681], ["Ge", 0.5386, 0.1626, 0.6868], ["Ge", 0.2889, 0.234, 0.6271], ["O", 0.604, 0.3907, 0.8444], ["O", 0.4253, 0.0082, 0.7601], ["Si", 0.69, 0.8231, 0.9409], ["O", 0.8478, 0.8909, 0.7229], ["O", 0.1141, 0.5954, 0.9196], ["O", 0.4938, 0.4948, 0.6834], ["Ge", 0.3863, 0.5625, 0.9506], ["O", 0.2577, 0.6122, 0.8755], ["O", 0.4056, 0.766, 0.7323], ["O", 0.7108, 0.9574, 0.9244], ["Ge", 0.6473, 0.2984, 0.9292], ["O", 0.1497, 0.8326, 0.5976], ["Si", 0.0326, 0.9667, 0.6478], ["O", 0.992, 0.5892, 0.6219], ["O", 0.5539, 0.2079, 0.8057], ["O", 0.5271, 0.1193, 0.6538], ["O", 0.7321, 0.0823, 0.8047], ["O", 0.6996, 0.2925, 0.7003], ["O", 0.8708, 0.7054, 0.5961], ["O", 0.8621, 0.5003, 0.7335], ["O", 0.7793, 0.8662, 0.9687], ["O", 0.2887, 0.2303, 0.5924], ["O", 0.4167, 0.6789, 0.5974], ["Si", 0.2647, 0.6348, 0.9077], ["Si", 0.3856, 0.758, 0.8009], ["Ge", 0.2676, 0.3933, 0.7528], ["O", 0.7114, 0.8705, 0.5976], ["O", 0.6644, 0.9925, 0.7484], ["O", 0.6135, 0.2843, 0.9632], ["Si", 0.8702, 0.8265, 0.6951], ["O", 0.615, 0.4383, 0.5918], ["Ge", 0.4372, 0.9518, 0.8466], ["O", 0.6658, 0.6771, 0.7576], ["O", 0.9868, 0.9591, 0.6788], ["O", 0.4893, 0.2307, 0.9119], ["O", 0.2875, 0.1407, 0.8764], ["O", 0.6575, 0.2718, 0.7533], ["Ge", 0.4982, 0.9486, 0.7355], ["O", 0.5453, 0.7831, 0.7882], ["O", 0.1641, 0.3189, 0.9628], ["Si", 0.5967, 0.6185, 0.6628], ["O", 0.1711, 0.263, 0.7769], ["O", 0.1756, 0.4766, 0.7423], ["O", 0.5981, 0.4353, 0.7249], ["O", 0.3269, 0.5365, 0.9177], ["Ge", 0.5461, 0.0122, 0.6303], ["O", 0.4307, 0.91, 0.8121], ["Si", 0.1416, 0.4162, 0.6253], ["O", 0.9673, 0.7134, 0.9324], ["Si", 0.9662, 0.6666, 0.7305], ["O", 0.5508, 0.1262, 0.854], ["O", 0.1521, 0.424, 0.5929], ["O", 0.9863, 0.1746, 0.9242], ["Si", 0.8114, 0.0115, 0.614], ["O", 0.5072, 0.6722, 0.647], ["O", 0.8129, 0.1678, 0.9661], ["Ge", 0.1902, 0.0138, 0.8518], ["O", 0.4034, 0.5263, 0.7715], ["O", 0.4644, 0.3158, 0.6361], ["O", 0.7145, 0.0379, 0.6352], ["O", 0.976, 0.5269, 0.9654], ["O", 0.2389, 0.5717, 0.6375], ["O", 0.2216, 0.0766, 0.8174], ["Si", 0.1104, 0.1826, 0.9435], ["O", 0.9784, 0.3601, 0.634], ["Ge", 0.4063, 0.6667, 0.8563], ["Si", 0.0054, 0.7371, 0.6137], ["O", 0.4754, 0.9905, 0.961], ["O", 0.3469, 0.6384, 0.8229], ["O", 0.3477, 0.3613, 0.8226], ["O", 0.2732, 0.6012, 0.9681], ["O", 0.2632, 0.7023, 0.7794], ["O", 0.7242, 0.7256, 0.9216], ["O", 0.1978, 0.0752, 0.6435], ["O", 0.8939, 0.1413, 0.5936], ["O", 0.606, 0.5903, 0.8079], ["Ge", 0.2784, 0.2276, 0.7988], ["O", 0.1876, 0.7915, 0.9602], ["O", 0.3897, 0.2405, 0.7719], ["O", 0.5031, 0.8494, 0.8606], ["O", 0.4988, 0.577, 0.8599], ["O", 0.8587, 0.3826, 0.5882], ["O", 0.2007, 0.3197, 0.6375], ["Si", 0.3227, 0.1418, 0.9082], ["O", 0.125, 0.6979, 0.7305], ["O", 0.3254, 0.3534, 0.7238], ["O", 0.7916, 0.313, 0.8332], ["O", 0.9273, 0.7208, 0.7036], ["O", 0.2654, 0.9037, 0.8537], ["O", 0.7319, 0.4687, 0.9165], ["Ge", 0.8835, 0.2281, 0.8223], ["Si", 0.3954, 0.6916, 0.6291], ["Ge", 0.706, 0.964, 0.7803], ["O", 0.2745, 0.9855, 0.9198], ["Ge", 0.5077, 0.1795, 0.7726], ["O", 0.3678, 0.7975, 0.9164], ["Si", 0.5563, 0.6335, 0.7813], ["Ge", 0.2395, 0.6556, 0.7455]]}, "definitions": "The barrier for holes is the channel's valence edge less the insulator's, and that for electrons is the insulator's conduction edge less the channel's. By our own rule, the glass's valence edge passes over one filled level for every 20 anions, which in oxides usually puts it 0.2 to 0.7 eV under the highest, and with nitrogen can put it further. Its conduction edge passes over up to as many empty levels that are spread over fewer than ten atoms.", "run_times": ["r²SCAN and HSE06 on the channel's crystal (4 atoms): 11 s on 16 vCPUs (Intel Xeon).", "melt, quench and vibrations of the glass with PET-MAD, 6 runs (114 atoms): 1,034 to 2,218 s each on 4 vCPUs (AMD EPYC, Intel Xeon).", "r²SCAN relaxation of the glass in the DFT code, 6 runs (114 atoms): 96 to 491 s each on 16 vCPUs (AMD EPYC).", "levels of the glass in the DFT code, once with HSE06 and twice with dielectric-dependent PBE0, 6 runs (114 atoms): 272 to 315 s each on 16 vCPUs (AMD EPYC).", "melt and quench of the insulator on the channel with PET-MAD, 10 runs (297 atoms): 631 to 1,706 s each on 16 vCPUs (AMD EPYC, Intel Xeon).", "r²SCAN relaxation of the stack in the DFT code, 10 runs (387 atoms): 325 to 728 s each on 16 vCPUs (AMD EPYC, Intel Xeon)."]}